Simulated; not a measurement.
{"formula": "CsNa2CrS4", "space_group": "I-42m", "property": "magnetic ground state among collinear orders", "method": {"name": "r²SCAN+rVV10", "program": "dft", "known_error": "On insulators without a U in our tests, it told rightly whether a magnet has a net moment or is an antiferromagnet in 124 of 135, missed measured ordered moments by 0.4 μB on average, and gave an order to 9 of 22 that really have none. Its competing phases and elements may have used any of our builds. Put on one zero, their energies agreed within 0.13 meV per atom in nine of ten, but about one magnetic run in fifty ended in another state."}, "notes": ["The moments are spins alone, and a site's is that within a sphere whose radius is about 0.4 of its atom's shortest bond."], "caution": "Some of these results are doubtful; see the notes after them.", "structure": {"cell": {"a": 7.101, "c": 8.597}, "sites": [["Cs", "2a", 0, 0, 0], ["Na", "4d", 0, 0.5, 0.25], ["Cr", "2b", 0, 0, 0.5], ["S", "8i", 0.173, 0.173, 0.3579]], "relaxed_in": "r²SCAN+rVV10", "starting_structure": "a calculated one from the Alexandria database"}, "values": {"magnetic_order": "antiferromagnetic", "kind_of_order_is_decided_in_this_method": true, "net_moment_μB_per_formula_unit": 0.0, "site_moments_μB": {"Cr": [1.04, -1.04], "S": [0.03, -0.03]}, "list_of_orders": [{"order": "the ground state's order (spins opposed in all of the Cr–Cr pairs at 6.61 Å and none at 7.10 Å)", "energy_meV_per_magnetic_atom": -5.0}, {"order": "spins opposed in half of the Cr–Cr pairs at 6.61 Å and half at 7.10 Å", "energy_meV_per_magnetic_atom": -2.9}, {"order": "spins opposed in half of the Cr–Cr pairs at 6.61 Å and all at 7.10 Å", "energy_meV_per_magnetic_atom": -2.8}, {"order": "parallel spins", "energy_meV_per_magnetic_atom": 0}]}, "ground_state": {"method": "r²SCAN+rVV10", "program": "dft", "energy_above_hull_meV_per_atom": 146}, "notes_on_the_results": {"notes": ["By their coarse meshes of k-points, the list's energies can be several meV off.", "Spins are opposed in all of the Cr–Cr pairs at 6.61 Å and in none at 7.10 Å. The spins form alternating (001) layers, 4.3 Å apart. With its spins parallel, the net moment is 1.00 μB per formula unit, which counts the spin outside the spheres too.", "This is the lowest state found from nine collinear starts. The list's distances and energies, per Cr, are from rougher runs with fewer k-points, on the structure relaxed from parallel spins. With the full k-points, and relaxed only where that promised a gain, this state lies 5.2 meV per Cr below parallel spins. Relaxing this order promised next to no gain, so its structure is the one to which the parallel start relaxed. The list leaves out the state without moments, which lies at +428.", "Calculated moments can open a gap as narrow as this crystal's in one that is really a metal, as r²SCAN's do in TaSe₂, though a real gap may also be wider."]}}